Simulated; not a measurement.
{"formula": "Ag2CdSnSeS3", "space_group": "Cm", "property": "point defect", "of": {"defect": "N on Se's site"}, "method": {"name": "DD-RSH-CAM supercell at one k-point, with the atoms held where r²SCAN+rVV10 left them after a search in PBEsol, and corrected for its size", "program": "VASP 6.6.1, with our DFT code for the band gap and the permittivities, our DFT code for the step to the valence-band top, and pydefect 0.10.1 for the correction", "known_error": "Four deep acceptors' levels were 0.4 to 1.2 eV deeper than measured. Any check of this hybrid's levels against measurement, here or in the notes, used r²SCAN's step from the supercell's highest filled level to the valence-band top. None was repeated with the hybrid's own step, which is used here. That step is calculated in our DFT code, and is taken to be the same in VASP."}, "notes": ["Those differ slightly, which adds to the error of any difference between the runs, and can by itself fail a check.", "Charges from +1 to −1 were calculated, in a supercell of 48 atoms whose images lie 10.9 Å apart. There, at one mean-value k-point, away from Γ, VASP relaxed seven defect structures with PBEsol, and then, with r²SCAN+rVV10, the best at each charge that the defect held. A relaxation stops, often at its first step in the second functional, once it is predicted to gain under 4 meV more in the first or 8 meV in the second, and that gain is counted. One that runs out of steps may have up to 50 meV left. The size correction (after Kumagai and Oba) uses a static permittivity of 9.0 to 10.1 by axis, from our DFT code's perturbation theory with r²SCAN. That functional gives this crystal a direct gap of only 0.52 eV, so the permittivity is a rough one, from a coarse k-mesh that avoids the points of high symmetry.", "Only the nearest neighbours are listed, so longer bonds may be left out.", "The remaining notes are on the crystal's structure and ground state.", "r²SCAN+rVV10 puts Cu's and Ag's filled d levels too high, so such a compound's gap is typically 0.6 to 1.1 eV too narrow, and can close."], "structure": {"cell": {"a": 8.214, "b": 8.092, "c": 7.252, "beta": 124.16}, "sites": [["Ag", "4b", 0, 0.2295, 0], ["Cd", "2a", 0.4849, 0, 0.481], ["Sn", "2a", 0.9853, 0, 0.4856], ["Se", "2a", 0.3576, 0, 0.7452], ["S", "2a", 0.8603, 0, 0.7182], ["S", "4b", 0.3681, 0.261, 0.2417]], "relaxed_in": "r²SCAN+rVV10", "starting_structure": "a calculated one from the Open Quantum Materials Database"}, "values": {"host_band_gap_eV": 1.49, "stable_charges": [0, -1], "transition_levels": [{"charges": "0/-1", "above_valence_band_eV": 0.74, "below_conduction_band_eV": 0.75}]}, "ground_state": {"method": "r²SCAN+rVV10", "program": "our DFT code", "energy_above_hull_meV_per_atom": 23, "magnetic_order": "none"}, "notes_on_the_results": {"notes": ["VASP then ran DD-RSH-CAM on two of the defect's structures and on the perfect cell, with the atoms held. Those are the states that were stable in r²SCAN or might become so, and the hybrid hasn't tested any other charge. The valence-band top is the perfect cell's highest level, moved by DD-RSH-CAM's own step from its k-point to the true top, and the gap of 1.5 eV is DD-RSH-CAM's by our DFT code. These values leave out spin–orbit coupling, which hardly changes the ground state's gap. The step from the perfect cell's highest filled level to the valence-band top is 0.23 eV, by two DD-RSH-CAM runs in our DFT code on r²SCAN+rVV10's structures: the perfect supercell at its one k-point, and the crystal's own cell on a k-mesh. Having only one k-point shifts that level, usually downwards through the exact exchange, and counting the step from it cancels that error. DD-RSH-CAM's share of exact exchange falls from 100% at short range to 14% at long range, which is the inverse of the crystal's electronic permittivity, and is half way between at 0.4 Å.", "As the Fermi level rises through the gap, the defect's charge goes from 0 to −1. (0/−1) lies 0.74 eV above the valence-band top and 0.75 eV below the conduction-band bottom. No positive state was found to be stable in the gap.", "Counting from the valence-band top, the study from r²SCAN+rVV10's energies, in HSE06's gap of 1.1 eV, has (0/−1) at 0.67 eV. That puts (0/−1) 0.46 eV below HSE06's conduction-band bottom.", "At a charge of −1, it has 1 Sn at 2.00 Å, 1 Cd at 2.18 Å and 2 Ag at 2.23 Å, where Se had 1 Sn at 2.54 Å, 1 Cd at 2.65 Å and 2 Ag at 2.67 Å. At a charge of 0, with one unpaired electron and 58% of the atoms' spin on one N, it has 1 Sn at 2.04 Å, 2 Ag at 2.17 Å and 1 Cd at 2.24 Å, where Se had 1 Sn at 2.54 Å, 1 Cd at 2.65 Å and 2 Ag at 2.67 Å, and lies 0.4 Å off the site, and 2 Ag atoms have moved 0.9 Å towards the defect's site."]}, "run_times": {"this_property": ["Our DFT code, r²SCAN DFPT permittivity and Born charges with their ground state (8 atoms, 180 k-points, further k-points of its own for the field's response): 99 s on 16 vCPUs (AMD EPYC).", "Our DFT code, RPA@r²SCAN dielectric matrix at one q-point with its ground state (8 atoms, 4 k-points, 832 empty bands, 150 eV screening cutoff): 18 s on 16 vCPUs (AMD EPYC).", "Our DFT code, DD-RSH-CAM single point (8 atoms, 75 k-points): 53 s on 16 vCPUs (AMD EPYC).", "Our DFT code, DD-RSH-CAM's screened stand-in single point with band energies (8 atoms, 75 k-points, bands at 1 k-point): 1.8 min on 16 vCPUs (AMD EPYC).", "Our DFT code, r²SCAN single point, 2 runs (8 atoms): 11 s (60 k-points) and 22 s (180 k-points) on 4 vCPUs (AMD EPYC).", "Our DFT code, r²SCAN single point with band energies (8 atoms, 128 k-points, bands at 172 k-points): 14 s on 16 vCPUs (AMD EPYC).", "Our DFT code, r²SCAN single point with band energies, 2 runs (8 atoms): 13 s (100 k-points, bands at 4 k-points) and 18 s (128 k-points, bands at 5 k-points) on 4 vCPUs (AMD EPYC).", "Our DFT code, HSE06 single point with band energies (8 atoms, 75 k-points, bands at 1 k-point): 82 s on 16 vCPUs (AMD EPYC).", "Our DFT code, r²SCAN DFPT permittivity and Born charges with their ground state (8 atoms, 45 k-points): 95 s on 16 vCPUs (AMD EPYC).", "Our DFT code, r²SCAN DFPT Γ-point phonons with their ground state (8 atoms, 45 k-points): 7.3 min on 16 vCPUs (AMD EPYC).", "pydefect, finite-size charge corrections, 11 runs: 2 to 3 s each on 4 vCPUs, summing to 24 s.", "Our DFT code, DD-RSH-CAM single point of the perfect supercell for the step to the valence-band top (48 atoms, 1 k-point): 60 s on 16 vCPUs (Intel Xeon).", "Our DFT code, DD-RSH-CAM single point with band edges for the step to the valence-band top (8 atoms, 125 k-points): 21 s on 16 vCPUs (Intel Xeon).", "Its runs, timed or not, include those on the perfect crystal, and the semilocal search for the defect's structures."]}}